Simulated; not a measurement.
{"formula": "Sc4CoNi2Rh", "space_group": "R-3m", "property": "relaxed structure and formation energy", "method": {"name": "r²SCAN", "program": "dft", "known_error": "On magnetic metals in our tests, it missed measured formation enthalpies by 0.08 eV per atom and volumes by 2% on average. Its competing phases and elements may have used any of our builds. Put on one zero, their energies agreed within 0.13 meV per atom in nine of ten, but about one magnetic run in fifty ended in another state."}, "notes": ["A learned potential took the relaxation's first steps, and DFT finished it. No distortion of lower symmetry was looked for, except any that an order of spins or orbitals brings, so the crystal may be unstable against one.", "The hull is built from a list of measured and predicted phases of these elements, in the same method. Most of those were relaxed by a learned potential and then loosely by DFT, which in a few left the potential's cell as it was.", "In our tests the cohesive energies of 22 transition metals missed by 0.4 eV per atom on average, and a compound carries its elements' errors in proportion.", "The states at the Fermi level are averaged over about 0.1 eV.", "A label such as Sc1 counts that element's sites, in the structure's order.", "Our list of phases has no other structure of this formula, so none was compared.", "r²SCAN puts the magnetic metals Cr, Fe and Co too low in energy beside many of their compounds, so one that has been made can seem unstable, most of all where that element is among its competing phases. In our tests, the formation energies of CoSb, Co₂P, Zr₂Co, HfCo₂, FeGe, FeSi and Cr₃Si lay about 0.1 to 0.2 eV per atom above measured ones, but those of Pt's alloys with Cr or Fe (CrPt₃, FePt, FePt₃ and Fe₃Pt) lay about as far below.", "r²SCAN can give a metal moments that are too large, or that the real one lacks, and can choose the wrong order."], "caution": "Some of these results are doubtful; see the notes after them.", "values": {"formation_energy_eV_per_atom": -0.566, "energy_above_hull_meV_per_atom": 19, "cohesive_energy_eV_per_atom": 5.01, "band_gap_eV": 0.0, "states_at_fermi_level_per_eV_per_atom": 0.62, "unenhanced_sommerfeld_coefficient_mJ_per_K2_per_mol_of_atoms": 1.46, "density_g_per_cm3": 5.96, "volume_Å3_per_atom": 15.97, "magnetic_order": "ferromagnetic", "kind_of_order_is_decided_in_this_method": false, "net_moment_μB_per_formula_unit": 1.67, "dimensions_of_bonding": 3, "is_polar": false, "nearest_neighbours_Å": {"Sc–Co": 2.72, "Sc–Ni": 2.73, "Sc–Rh": 2.76}, "neighbours": {"Sc1": "1 Co at 2.72 Å, 4 Ni (3 at 2.74 and 1 at 2.77 Å), 3 Rh at 2.76 Å and 6 Sc (3 at 3.17 and 3 at 3.21 Å)", "Sc2": "4 Ni (1 at 2.73 and 3 at 2.76 Å), 3 Co at 2.74 Å, 1 Rh at 2.78 Å and 6 Sc (3 at 3.14 and 3 at 3.17 Å)", "Co": "8 Sc (2 at 2.72 and 6 at 2.74 Å) and 6 Ni at 3.18 Å", "Ni": "8 Sc at 2.73 to 2.77 Å, 3 Rh at 3.17 Å and 3 Co at 3.18 Å", "Rh": "8 Sc (6 at 2.76 and 2 at 2.78 Å) and 6 Ni at 3.17 Å"}, "lowest_mixture_of_other_formulas": [{"formula": "Sc2CoNi", "space_group": "P4/mmm", "share_of_atoms": 0.5, "formation_energy_eV_per_atom": -0.401, "structure_is_from": "Alexandria"}, {"formula": "ScRh", "space_group": "Pm-3m", "share_of_atoms": 0.25, "formation_energy_eV_per_atom": -1.075, "structure_is_from": "the Materials Project"}, {"formula": "ScNi", "space_group": "Pm-3m", "share_of_atoms": 0.25, "formation_energy_eV_per_atom": -0.466, "structure_is_from": "the Materials Project"}], "energy_above_that_mixture_meV_per_atom": 19}, "structure": {"cell": {"a": 4.487, "c": 21.986}, "sites": [["Sc", "6c", 0, 0, 0.1237], ["Sc", "6c", 0, 0, 0.3738], ["Co", "3a", 0, 0, 0], ["Ni", "6c", 0, 0, 0.2498], ["Rh", "3b", 0, 0, 0.5]], "relaxed_in": "r²SCAN", "before_relaxation": {"source": "a calculated one from the Alexandria database", "space_group": "R-3m", "cell": {"a": 4.496, "c": 21.973}, "sites": [["Sc", "6c", 0, 0, 0.1227], ["Sc", "6c", 0, 0, 0.3728], ["Co", "3a", 0, 0, 0], ["Ni", "6c", 0, 0, 0.2499], ["Rh", "3b", 0, 0, 0.5]]}}, "notes_on_the_results": {"notes": ["The formation energy is relative to hcp Sc (ferromagnetic in r²SCAN, unlike the real metal; the moments lower that metal by about 40 meV per Sc atom), ferromagnetic fcc Co (lower in r²SCAN than its usual form), ferromagnetic fcc Ni and fcc Rh.", "The magnetic order is undecided, since the lowest states are too close to rank with confidence."]}, "run_times": {"relaxation_and_ground_state": ["The learned potential PET-OMat, first guess at the structure, which DFT may not use (8 atoms): 8 s on 4 vCPUs (AMD EPYC).", "r²SCAN single point, 6 runs (8 atoms): from 9 s (392 k-points, light settings) to 27 s (392 k-points, spin-polarised, light settings) on 4 vCPUs (AMD EPYC), summing to 1.8 min.", "r²SCAN single point, 9 runs (spin-polarised): from 11 s (16 atoms, 196 k-points, light settings) to 1.9 min (32 atoms, 108 k-points, light settings) on 16 vCPUs (AMD EPYC), summing to 5.0 min.", "r²SCAN relaxation (8 atoms, 338 k-points, spin-polarised, 5 steps): 14 s on 16 vCPUs (AMD EPYC).", "r²SCAN single point with band energies (8 atoms, 864 k-points, bands at 180 k-points, spin-polarised): 23 s on 16 vCPUs (AMD EPYC).", "Together these used 97 vCPU-minutes."]}}